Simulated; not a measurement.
{"formula": "C14H10CdN2O5", "space_group": "P2/c", "property": "electric field gradients and quadrupole couplings", "method": {"name": "r²SCAN+rVV10", "program": "dft", "known_error": "In our tests on 74 crystals, 83 quadrupole couplings of various elements lay typically 10% from the measured ones, and within 25% four times in five, though small ones can be far off."}, "notes": ["The gradients are for atoms at rest. Vzz is the tensor's principal value of largest size. A coupling is the size of eQVzz/h, for the isotope's tabulated quadrupole moment Q (Stone, IAEA, INDC(NDS)-0833, 2021). A site's number counts its element's sites in the structure's order.", "Our tests had no ²H, and no ¹⁴N in a molecule. Where water or a CH₃, NH₃ or NH₄ group turns, a measured coupling is an average, and can be far smaller.", "The remaining notes are on the crystal's structure and ground state.", "The gap in r²SCAN+rVV10 is typically 20 to 30% too narrow, by our tests."], "caution": "The crystal's structure or ground state is in some doubt; see the notes after the results.", "structure": {"cell": {"a": 14.823, "b": 6.337, "c": 6.66, "beta": 91.03}, "sites": [["N", "4g", 0.4957, 0.0985, 0.0053], ["H", "4g", 0.0379, 0.1013, 0.1717], ["H", "4g", 0.1847, 0.0426, 0.9674], ["H", "4g", 0.3044, 0.3752, 0.6641], ["H", "4g", 0.3373, 0.1129, 0.4283], ["H", "4g", 0.4567, 0.4707, 0.121], ["Cd", "2e", 0, 0.6566, 0.25], ["C", "4g", 0.1459, 0.4435, 0.0917], ["C", "4g", 0.2355, 0.3435, 0.0694], ["C", "4g", 0.2445, 0.1347, 1.0035], ["C", "4g", 0.3122, 0.4638, 0.1132], ["C", "4g", 0.3293, 0.0473, 0.9815], ["C", "4g", 0.397, 0.3779, 0.0895], ["C", "4g", 0.4062, 0.1692, 0.0252], ["O", "2e", 0, 0.0066, 0.25], ["O", "4g", 0.0736, 0.3342, 0.0684], ["O", "4g", 0.1421, 0.364, 0.6378]], "relaxed_in": "r²SCAN+rVV10", "starting_structure": "a measured one from the Crystallography Open Database"}, "values": {"sites": {"N": {"Vzz_1e21_V_per_m2": -10.8, "asymmetry": 0.37, "Vzz_axis": "at 59° to its shortest bond (to N)", "isotope": "14N", "quadrupole_coupling_size_MHz": 5.34, "highest_NQR_line_MHz": 4.5}, "H1": {"Vzz_1e21_V_per_m2": 3.47, "asymmetry": 0.13, "isotope": "2H", "quadrupole_coupling_size_MHz": 0.24, "highest_NQR_line_MHz": 0.188}, "H2": {"Vzz_1e21_V_per_m2": 2.84, "asymmetry": 0.05, "isotope": "2H", "quadrupole_coupling_size_MHz": 0.196, "highest_NQR_line_MHz": 0.15}, "H3": {"Vzz_1e21_V_per_m2": 2.85, "asymmetry": 0.03, "isotope": "2H", "quadrupole_coupling_size_MHz": 0.197, "highest_NQR_line_MHz": 0.149}, "H4": {"Vzz_1e21_V_per_m2": 2.86, "asymmetry": 0.04, "isotope": "2H", "quadrupole_coupling_size_MHz": 0.198, "highest_NQR_line_MHz": 0.15}, "H5": {"Vzz_1e21_V_per_m2": 2.91, "asymmetry": 0.04, "isotope": "2H", "quadrupole_coupling_size_MHz": 0.201, "highest_NQR_line_MHz": 0.153}, "Cd": {"Vzz_1e21_V_per_m2": -8.52, "asymmetry": 0.32}, "C1": {"Vzz_1e21_V_per_m2": 3.94, "asymmetry": 0.47}, "C2": {"Vzz_1e21_V_per_m2": 2.32, "asymmetry": 0.64}, "C3": {"Vzz_1e21_V_per_m2": 3.39, "asymmetry": 0.1}, "C4": {"Vzz_1e21_V_per_m2": 3.49, "asymmetry": 0.11}, "C5": {"Vzz_1e21_V_per_m2": 3.05, "asymmetry": 0.18}, "C6": {"Vzz_1e21_V_per_m2": 3.16, "asymmetry": 0.17}, "C7": {"Vzz_1e21_V_per_m2": -2.66, "asymmetry": 0.78}, "O1": {"Vzz_1e21_V_per_m2": -14.4, "asymmetry": 0.61, "isotope": "17O", "quadrupole_coupling_size_MHz": 8.91, "highest_NQR_line_MHz": 2.52}, "O2": {"Vzz_1e21_V_per_m2": -12.3, "asymmetry": 0.73, "isotope": "17O", "quadrupole_coupling_size_MHz": 7.6, "highest_NQR_line_MHz": 2.1}, "O3": {"Vzz_1e21_V_per_m2": -11.3, "asymmetry": 0.58, "isotope": "17O", "quadrupole_coupling_size_MHz": 7.01, "highest_NQR_line_MHz": 1.99}}}, "ground_state": {"method": "r²SCAN+rVV10", "program": "dft", "energy_above_hull_meV_per_atom": 224, "magnetic_order": "none"}, "notes_on_the_results": {"notes": ["By Löwdin's projections, N's p orbital along the axis of Vzz holds 1.56 electrons, and the two across it 1.05 each on average. These counts move charge from anions to cations, so they compare only between sites with like neighbours, and to about 0.03 electron. In our tests such counts followed large changes of a gradient, but not always those of about 10%.", "The remaining notes are on the crystal's structure and ground state.", "Its volume ends 6% smaller than in the measured structure from which it began."]}, "run_times": {"this_property": ["r²SCAN+rVV10 single point with electric field gradients (64 atoms, 60 k-points): 23 s on 16 vCPUs (AMD EPYC).", "r²SCAN+rVV10 single point (64 atoms, 60 k-points): 28 s on 16 vCPUs (AMD EPYC).", "Together these used 14 vCPU-minutes."]}}